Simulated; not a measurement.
{"formula": "Sc2Ru3Ga", "space_group": "R-3m", "property": "magnetic moments under pressure", "method": {"name": "r²SCAN, from cells of slightly less and more volume with the shape and atoms relaxed, at 0 K", "program": "dft", "known_error": "In our tests of r²SCAN on three strongly magnetic metals, the net moment's fall with pressure was within 12% of the measured one in two of them, but three times too small in YFe₂, and in 29 crystals whose d ln m/d ln V was 1 or more, another meta-GGA found no magnetic order in half, and typically differed by a factor of two in the rest."}, "notes": ["The remaining notes are on the crystal's structure and ground state.", "r²SCAN can give a metal moments that are too large, or that the real one lacks, and can choose the wrong order."], "caution": "The crystal's structure or ground state is in some doubt; see the notes after the results.", "structure": {"cell": {"a": 5.256, "c": 12.342}, "sites": [["Sc", "6c", 0, 0, 0.3762], ["Ru", "9d", 0.5, 0, 0.5], ["Ga", "3a", 0, 0, 0]], "relaxed_in": "r²SCAN", "starting_structure": "a calculated one from the Alexandria database"}, "values": {"log_moment_slope_with_log_volume": 2.08, "hydrostatic_bulk_modulus_GPa": 165}, "ground_state": {"method": "r²SCAN", "program": "dft", "energy_above_hull_meV_per_atom": 42, "magnetic_order": "ferromagnetic"}, "notes_on_the_results": {"notes": ["With 2% less and more volume (steps of 0.02 in ln V), and the shape and atoms relaxed, in the same magnetic order, the pressure changes by +3.45 and −3.16 GPa, which is a bulk modulus of 165 GPa. Each 1% of volume changes a by 0.30% and c by 0.39%.", "The integral of the spin density's size, which is 0.57 μB per atom, changes by −4.16% when squeezed and by +4.18% when stretched, so d ln m/d ln V is 2.08. The net moment changes by −0.056 and +0.057 μB per formula unit.", "The remaining notes are on the crystal's structure and ground state.", "The ground state leaves out spin–orbit coupling, which is strong on Ru, and can change or remove the moments, and with them the order and any gap."]}, "run_times": {"this_property": ["r²SCAN relaxation in a fixed cell, 5 runs (6 atoms, 1,024 k-points, spin-polarised): from 8 s to 17 s (both of those: 1 step) on 16 vCPUs, summing to 58 s."]}}